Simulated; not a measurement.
{"formula": "Ba2YGaTe5", "space_group": "Cmc2_1", "property": "the gap in a hybrid made for molecules, with unscreened exchange at long range", "method": {"name": "a long-range corrected hybrid, starting from the crystal as relaxed in r²SCAN+rVV10", "program": "dft", "settings": {"hybrid": "LC-wPBE"}, "run_in": "LC-ωPBE", "as_run": ["The DFT code calculated the crystal as relaxed in r²SCAN+rVV10, with no atom moved, in LC-ωPBE, which has no exact exchange at short range and 100% at long range, on PBE."], "in_general": "CAM-B3LYP (Yanai et al., 2004) and LC-ωPBE (Vydrov and Scuseria, 2006) lack a crystal's screening. Spin–orbit coupling and zero-point motion are left out. Allowing for those, in our tests CAM-B3LYP's gaps were 1 to 3 eV too wide in semiconductors and main-group oxides, and LC-ωPBE's 4 to 5, reaching 5 and 7 with partly filled d shells. CAM-B3LYP was within about 1 eV in alkali halides and alkaline-earth fluorides. The DFT code gives the levels and the moments. Our own scripts find the band edges, taking levels between the k-mesh's points from a like hybrid of shorter range.", "caveats": ["Spin–orbit coupling, which is left out, may narrow this gap. In our tests on 257 tellurides, pooled over methods from PBE and r²SCAN to hybrids and G₀W₀, it took 0.2 eV off the gap in the median, and up to 0.6."]}, "notes": ["The DFT code calculated the crystal as relaxed in r²SCAN+rVV10, with no atom moved, in LC-ωPBE, which has no exact exchange at short range and 100% at long range, on PBE."], "values": {"band_gap_by_LC-ωPBE_in_eV": 5.22}, "structure": {"cell": {"a": 4.467, "b": 20.16, "c": 14.149}, "sites": [["Ba", "4a", 0, 0.1215, 0], ["Ba", "4a", 0, 0.1268, 0.3612], ["Y", "4a", 0, 0.204, 0.6625], ["Ga", "4a", 0, 0.4405, 0.2609], ["Te", "4a", 0, 0.0439, 0.653], ["Te", "4a", 0, 0.2969, 0.0175], ["Te", "4a", 0, 0.3126, 0.3168], ["Te", "4a", 0, 0.3518, 0.6795], ["Te", "4a", 0, 0.4984, 0.9207]], "relaxed_in": "r²SCAN+rVV10", "starting_structure": "a measured one from the Crystallography Open Database"}, "notes_on_the_results": {"notes": ["Band gap (LC-ωPBE): 5.22 eV, direct, at Γ. Spin–orbit coupling, which is left out, may narrow this gap. In our tests on 257 tellurides, pooled over methods from PBE and r²SCAN to hybrids and G₀W₀, it took 0.2 eV off the gap in the median, and up to 0.6. r²SCAN+rVV10's own gap is 0.70 eV, and direct."]}, "run_times": {"this_calculation": ["LC-ωPBE single point (18 atoms, 24 k-points): 2.7 min on 32 vCPUs (AMD EPYC).", "The DFT code, double-range-separated hybrid single point with band energies (18 atoms, 24 k-points, bands at 3 k-points): 3.4 min on 32 vCPUs (AMD EPYC).", "Together these used 3.2 vCPU-hours."]}}